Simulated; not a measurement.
{"formula": "La3O3Cl", "space_group": "R-3", "property": "magnetic ground state among collinear orders", "method": {"name": "r²SCAN", "program": "dft", "known_error": "On insulators without a U in our tests, it told rightly whether a magnet has a net moment or is an antiferromagnet in 124 of 135, missed measured ordered moments by 0.4 μB on average, and gave an order to 9 of 22 that really have none. Its competing phases and elements may have used any of our builds. Put on one zero, their energies agreed within 0.13 meV per atom in nine of ten, but about one magnetic run in fifty ended in another state."}, "notes": ["The moments are spins alone, and a site's is that within a sphere whose radius is about 0.4 of its atom's shortest bond."], "caution": "Some of these results are doubtful; see the notes after them.", "values": {"magnetic_order": "antiferromagnetic", "kind_of_order_is_decided_in_this_method": true, "net_moment_μB_per_formula_unit": 0.0, "site_moments_μB": {"La": [0.06, -0.06, 0.03, -0.03]}, "list_of_orders": [{"order": "the ground state's order", "energy_meV_per_magnetic_atom": -21}, {"order": "parallel spins", "energy_meV_per_magnetic_atom": 0}, {"order": "no moments", "energy_meV_per_magnetic_atom": 156}]}, "structure": {"cell": {"a": 7.064, "c": 21.137}, "sites": [["La", "18f", 0.0059, 0.322, 0.401], ["O", "18f", 0.0081, 0.3211, 0.9538], ["Cl", "6c", 0, 0, 0.167]], "relaxed_in": "r²SCAN", "starting_structure": "a calculated one from the Alexandria database"}, "ground_state": {"method": "r²SCAN", "program": "dft", "energy_above_hull_meV_per_atom": 37}, "notes_on_the_results": {"notes": ["By their coarse meshes of k-points, the list's energies can be several meV off.", "Spins are parallel out to 5.65 Å, and opposed in all of the La–La pairs at 6.15 Å and in all at 6.76 Å. The spins form (101) layers 0.9 to 4.9 Å apart, two up and two down.", "This is the lowest state found from ten collinear starts. The list's distances and energies, per magnetic atom, are from rougher runs with fewer k-points, on the structure relaxed from parallel spins. With the two compared states relaxed and with the full k-points, this state lies 23 meV per magnetic atom below parallel spins. Most of the moment lies outside the spheres of the atoms that count as magnetic, so these energies aren't couplings between those atoms' spins. In the list, the state at +156 is a metal. The atoms that count as magnetic here are 1/3 of the La.", "Where a spin is spread over several atoms, as here, the gap in r²SCAN was typically about half of HSE06's in our tests."]}}